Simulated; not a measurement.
{"formula": "ScZrCr4", "space_group": "I-4m2", "property": "optical response and colour of a metal", "method": {"name": "r²SCAN", "program": "dft", "known_error": "In our tests on 21 metals, its reflectance near 633 nm missed the measured one by 4 percentage points in the median, but by 19 to 28 in copper, TiN and AuAl₂, and in an earlier test by 38 in VN."}, "notes": ["The spectrum is that of independent particles, without local fields or spin–orbit coupling. The free electrons' damping isn't calculated, but taken as 0.1 eV. The transitions between bands are smeared by 0.1 eV, and their lifetimes, which would smooth peaks and dips, are left out.", "A reflectance is a flat surface's at normal incidence, and the colour is that of its mirror reflection in daylight. They and ε are means over polarisations. The film is free-standing and has that mean ε, and the sunlight is AM1.5G. The sphere is far smaller than the wavelength, and a value for a range is a mean over photon energy. The dip is the lowest clear local minimum from 390 to 750 nm, and its place is only rough.", "These are the figures of the magnetic order that is given, and can change much with that order. The plasma energy and colour can be far off if the moments are false.", "The lowest plasmon is taken as the first energy at which ε₁ rises through zero with an ε₂ under 2, or under 5 if that zero is sharp. The strongest peak of energy loss can lie far higher. Over 8 eV ε₁ often grazes zero, so the plasmon can be many eV wide, and another zero could have counted. Its energy hasn't been tested against measurement.", "The remaining notes are on the crystal's structure and ground state.", "r²SCAN puts the magnetic metals Cr, Fe and Co too low in energy beside many of their compounds, so one that has been made can seem unstable, most of all where that element is among its competing phases.", "r²SCAN can give a metal moments that are too large, or that the real one lacks, and can choose the wrong order.", "r²SCAN's large moments on Cr made several metals' volumes over 5% too large in our tests."], "structure": {"cell": {"a": 5.457, "c": 6.925}, "sites": [["Sc", "2a", 0, 0, 0], ["Zr", "2c", 0, 0.5, 0.25], ["Cr", "8i", 0.2497, 0, 0.3756]], "relaxed_in": "r²SCAN", "starting_structure": "a calculated one from the Alexandria database"}, "values": {"unscreened_plasma_energy_of_free_electrons_eV": 2.54, "least_unscreened_plasma_energy_over_polarisations_eV": 2.15, "polarisation_of_plasmon_and_onset": "along c", "lowest_plasmon_eV": 11.17, "interband_onset_eV": null, "reflectance_percent": {"450 nm": 49, "550 nm": 51, "633 nm": 53, "650 nm": 53}, "permittivity_at_633_nm": {"ε1": 3.4, "ε2": 23}, "dip_in_reflectance": {"wavelength_nm": 420, "reflectance_percent": 48}, "interband_ε2": {"0.5 eV": 52, "0.75 eV": 45, "1 eV": 34, "1.25 eV": 24, "1.5 eV": 22, "2 eV": 22, "3 eV": 16, "5 eV": 8.8}, "colour_CIELAB": {"L*": 77, "a*": 1, "b*": 2, "C*": 2}, "sunlight_absorbed_by_an_opaque_piece_percent": 45, "daylight_through_a_10_nm_film_percent": 23, "width_of_hyperbolic_range_eV": 0.0, "absorption_of_a_small_sphere_in_water_um2_per_um3": {"400 to 700 nm": 13, "700 to 1350 nm": 5.4}, "mean_interband_ε2_from_800_to_2500_nm": 34}, "ground_state": {"method": "r²SCAN", "program": "dft", "energy_above_hull_meV_per_atom": 157, "magnetic_order": "antiferromagnetic"}, "notes_on_the_results": {"notes": ["The free electrons' plasma energy is 2.54 eV (2.1 across c and 3.2 along c). The plasmon is given for light polarised along c, where the crystal conducts best. That polarisation's ε₁ first rises through zero at 0.55 eV, but with an ε₂ of 50 that is too damped to count as a plasmon. The lowest zero that is sharp, or has little loss, is the plasmon at 11.17 eV.", "For light polarised along c, the ε₂ of the transitions between bands is already over 1 at 0.3 eV, the lowest energy that is looked at, so no onset is given. A clear window, in which it stays under 1 just above the plasmon, is looked for only where the plasmon lies under 5 eV.", "At 633 nm, depending on the polarisation, it reflects 52% across c and 56% along c, a contrast of 4 points.", "The absorption of a small sphere of it in water has no strong, clear peak between 0.5 and 5 eV, but rises to 58 μm² per μm³ by 5 eV. The sphere's plasmon needs ε₁ near −3.5 and a small ε₂.", "From 3.20 eV to 3.54 eV, ε₁ is negative for one polarisation and positive for another, and that is the widest of several such stretches. But to count as hyperbolic it has to be larger in size than ε₂ in both, and no such range is 0.05 eV wide. Within that stretch it comes nearest at 3.42 eV, where ε is −0.62 + 14i across c and 0.86 + 18i along c.", "The remaining notes are on the crystal's structure and ground state.", "The crystal's relaxation began in space group F-43m with 6 atoms in the primitive cell, and didn't keep that symmetry."]}, "run_times": {"this_property": ["r²SCAN single point with independent-particle optics (6 atoms, 10×10×10 k-mesh, 103 bands, k·p interpolation between the k-points, spin-polarised): 85 s on 16 vCPUs (AMD EPYC)."]}}